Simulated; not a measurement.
{"formula": "YCrTiO6", "space_group": "Cc", "property": "electric field gradients and quadrupole couplings", "method": {"name": "r²SCAN+U (U = 1 eV on Cr and 1.4 eV on Ti)", "program": "dft", "known_error": "In our tests on 74 crystals, none a known magnet or with a U, 83 quadrupole couplings lay typically 10% from the measured ones, but small ones can be far off, and in four salts with nearly degenerate d orbitals Fe's Mössbauer splittings were mostly 1.6 to 3 times too large."}, "notes": ["The gradients are for atoms at rest. Vzz is the tensor's principal value of largest size. A coupling is the size of eQVzz/h, for the isotope's tabulated quadrupole moment Q (Stone, IAEA, INDC(NDS)-0833, 2021). A site's number counts its element's sites in the structure's order.", "The gradients are those of the magnetic state, whose order, uneven filling of the orbitals or slight distortion can give a site a gradient or an asymmetry that the structure's symmetry forbids. Where it makes a site's atoms differ, the largest is given. An NQR line leaves out the hyperfine field of that order, which would split it.", "The remaining notes are on the crystal's structure and ground state.", "r²SCAN+U can choose the wrong magnetic order, or give one to a crystal that really has none.", "With a U, an order of the d orbitals can distort a crystal far more than it really does."], "caution": "Some of these results are doubtful; see the notes after them.", "values": {"sites": {"Y": {"Vzz_1e21_V_per_m2": 3.88, "asymmetry": 0.95}, "Cr": {"Vzz_1e21_V_per_m2": 9.23, "asymmetry": 0.12, "isotope": "53Cr", "quadrupole_coupling_size_MHz": 33.5, "highest_NQR_line_MHz": 16.8}, "Ti": {"Vzz_1e21_V_per_m2": 3.69, "asymmetry": 0.86, "Vzz_axis": "at 71° to its shortest bond (to O)", "isotope": "49Ti", "quadrupole_coupling_size_MHz": 22.0, "highest_NQR_line_MHz": 4.35}, "O1": {"Vzz_1e21_V_per_m2": 3.56, "asymmetry": 0.64, "isotope": "17O", "quadrupole_coupling_size_MHz": 2.2, "highest_NQR_line_MHz": 0.619}, "O2": {"Vzz_1e21_V_per_m2": 3.51, "asymmetry": 0.08, "isotope": "17O", "quadrupole_coupling_size_MHz": 2.18, "highest_NQR_line_MHz": 0.652}, "O3": {"Vzz_1e21_V_per_m2": 4.39, "asymmetry": 0.17, "isotope": "17O", "quadrupole_coupling_size_MHz": 2.72, "highest_NQR_line_MHz": 0.811}, "O4": {"Vzz_1e21_V_per_m2": 5.14, "asymmetry": 0.99, "isotope": "17O", "quadrupole_coupling_size_MHz": 3.18, "highest_NQR_line_MHz": 0.843}, "O5": {"Vzz_1e21_V_per_m2": -4.36, "asymmetry": 0.79, "isotope": "17O", "quadrupole_coupling_size_MHz": 2.7, "highest_NQR_line_MHz": 0.738}, "O6": {"Vzz_1e21_V_per_m2": -1.79, "asymmetry": 0.3, "isotope": "17O", "quadrupole_coupling_size_MHz": 1.11, "highest_NQR_line_MHz": 0.326}}}, "structure": {"cell": {"a": 5.006, "b": 8.667, "c": 9.716, "beta": 90.59}, "sites": [["Y", "4a", 0, 0.0046, 0], ["Cr", "4a", 0.0048, 0.3388, 0.2613], ["Ti", "4a", 0.0106, 0.326, 0.7272], ["O", "4a", 0.1518, 0.4982, 0.1383], ["O", "4a", 0.188, 0.1897, 0.1336], ["O", "4a", 0.2091, 0.1754, 0.6366], ["O", "4a", 0.3295, 0.3168, 0.354], ["O", "4a", 0.351, 0.3166, 0.8502], ["O", "4a", 0.386, 0.0101, 0.8541]], "relaxed_in": "r²SCAN+U (U = 1 eV on Cr and 1.4 eV on Ti)", "starting_structure": "a calculated one from the Open Quantum Materials Database"}, "ground_state": {"method": "r²SCAN+U", "program": "dft", "energy_above_hull_meV_per_atom": 106, "magnetic_order": "ferromagnetic"}, "notes_on_the_results": {"notes": ["Where the asymmetry is near 1, Vzz's sign and axis say little.", "The remaining notes are on the crystal's structure and ground state.", "The crystal's relaxation began in space group P-31c with 18 atoms in the primitive cell, and didn't keep that symmetry.", "The electrons with a U may settle in several states, and this is the lowest that a search found in this cell.", "In our tests on oxides of tetravalent or pentavalent Cr, so narrow a gap in r²SCAN with a U was typically a quarter of HSE06's. So it may be several times too narrow, though the only one that we could set against measurement was too wide."]}, "run_times": {"this_property": ["r²SCAN+U single point with electric field gradients (18 atoms, 256 k-points, spin-polarised): 54 s on 16 vCPUs (AMD EPYC)."]}}